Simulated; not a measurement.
{"formula": "KCrS2", "space_group": "R-3m", "property": "magnetic ground state among collinear orders", "method": {"name": "r²SCAN", "program": "dft", "known_error": "On insulators without a U in our tests, it told rightly whether a magnet has a net moment or is an antiferromagnet in 124 of 135, missed measured ordered moments by 0.4 μB on average, and gave an order to 9 of 22 that really have none. Its competing phases and elements may have used one too. Put on one zero, their energies agreed within 0.13 meV per atom in nine of ten, but about one magnetic run in fifty ended in another state."}, "notes": ["The moments are spins alone, and a site's is that within a sphere whose radius is about 0.4 of its atom's shortest bond."], "caution": "Some of these results are doubtful; see the notes after them.", "structure": {"cell": {"a": 3.649, "c": 21.251}, "sites": [["K", "3a", 0, 0, 0], ["Cr", "3b", 0, 0, 0.5], ["S", "6c", 0, 0, 0.2261]], "relaxed_in": "r²SCAN", "starting_structure": "a measured one from the Crystallography Open Database"}, "values": {"magnetic_order": "ferromagnetic", "kind_of_order_is_decided_in_this_method": false, "net_moment_μB_per_formula_unit": 3.0, "magnetisation_T": 0.43, "site_moments_μB": {"Cr": 2.85, "S": -0.07}, "list_of_orders": [{"order": "spins opposed in none of the Cr–Cr pairs at 3.65 Å, none at 6.32 Å and all at 7.39 Å", "energy_meV_per_magnetic_atom": -0.4}, {"order": "spins opposed in none of the Cr–Cr pairs at 3.65 Å, none at 6.32 Å and half at 7.39 Å", "energy_meV_per_magnetic_atom": -0.1}, {"order": "parallel spins", "energy_meV_per_magnetic_atom": 0}, {"order": "spins opposed in 1/3 of the Cr–Cr pairs at 3.65 Å, 2/3 at 6.32 Å and 1/6 at 7.39 Å", "energy_meV_per_magnetic_atom": 16.1}]}, "measured": ["The measured magnetic order is antiferromagnetic, with ferromagnetic layers stacked antiferromagnetically along c, at low temperature (quoted by Ushakov et al., arXiv:1210.1337, 2012).", "The measured ordered moment of its Cr atoms is 3.04 μB, by neutron scattering (quoted by Ushakov et al., arXiv:1210.1337, 2012).", "A real order can be non-collinear, or repeat over a longer distance than any of the few arrangements that are calculated.", "An ordered moment that is measured by neutrons includes the orbital part, and in an antiferromagnet is lowered by zero-point fluctuations of the spins, while a calculated one is the spin within a sphere.", "Measured: ordered moment 3.04 μB (powder, for Cr, neutron diffraction).", "Measured: ordered moment 3.04 μB (for Cr, powder neutron diffraction)."], "ground_state": {"method": "r²SCAN", "program": "dft", "energy_above_hull_meV_per_atom": 0}, "notes_on_the_results": {"notes": ["By their coarse meshes of k-points, the list's energies can be several meV off.", "The magnetic order is undecided, since the lowest states are too close to rank with confidence. One of them has opposed spins and no net moment, and the values are for another.", "No state is clearly lower than this one, of those found from eight collinear starts. The list's distances and energies, per Cr, are from rougher runs with fewer k-points, on the structure relaxed from parallel spins. With the full k-points, and relaxed only where that promised a gain, the best other state lies 0.2 meV per Cr lower. That is so slight that parallel spins are shown by convention. The gap depends on the order: in r²SCAN and on the same k-points, another state, with opposed spins and no net moment, has a gap that is 0.19 eV wider. The list leaves out further states, from +38 up.", "Without a U, the gap in r²SCAN of a compound with moments on an open d shell can be several times too narrow."]}}